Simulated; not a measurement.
{"formula": "Ca5Mg3Cl16", "space_group": "Cm", "property": "relaxed structure and formation energy", "method": {"name": "r²SCAN+rVV10", "program": "dft"}, "notes": ["A learned potential took the relaxation's first steps, and DFT finished it. No distortion of lower symmetry was looked for, except any that an order of spins or orbitals brings, so the crystal may be unstable against one.", "The hull is built from a list of measured and predicted phases of these elements, in the same method. Most of those were relaxed by a learned potential and then loosely by DFT, which in a few left the potential's cell as it was.", "A label such as Ca1 counts that element's sites, in the structure's order.", "The formation energy is relative to fcc Ca, hcp Mg and Cl₂ molecules.", "Our list of phases has no other structure of this formula, so none was compared.", "The gap of a halide in r²SCAN+rVV10 is typically 25 to 35% too narrow, by our tests."], "values": {"formation_energy_eV_per_atom": -2.557, "energy_above_hull_meV_per_atom": 34, "cohesive_energy_eV_per_atom": 4.12, "band_gap_eV": 5.86, "gap_is_direct": true, "least_direct_gap_eV": 5.86, "density_g_per_cm3": 2.23, "volume_Å3_per_atom": 26.08, "magnetic_order": "none", "dimensions_of_bonding": 3, "is_polar": true, "nearest_neighbours_Å": {"Mg–Cl": 2.49, "Ca–Cl": 2.68}, "neighbours": {"Ca1, Ca2 and Ca3": "6 Cl at 2.69 to 2.76 Å [CaCl₆ octahedron, angles 80 to 100°]", "Ca4": "6 Cl at 2.68 to 2.73 Å [CaCl₆ octahedron, angles 81 to 99°]", "Mg1 and Mg2": "6 Cl at 2.49 to 2.57 Å [MgCl₆ octahedron, angles 82 to 97°]", "Cl1, Cl2, Cl5 and Cl7": "2 Mg at 2.55 to 2.57 Å and 1 Ca at 2.71 to 2.73 Å", "Cl3 and Cl8": "3 Ca at 2.68 to 2.76 Å", "Cl4, Cl6, Cl9, Cl10, Cl11 and Cl12": "1 Mg at 2.49 to 2.52 Å and 2 Ca at 2.70 to 2.75 Å"}, "shortest_distances_of_other_pairs_Å": {"Mg–Mg": 3.8, "Ca–Ca": 3.81, "Ca–Mg": 3.83}, "lowest_mixture_of_other_formulas": [{"formula": "CaCl2", "space_group": "Pbca", "share_of_atoms": 0.625, "formation_energy_eV_per_atom": -2.808, "structure_is_by_analogy": true}, {"formula": "MgCl2", "space_group": "R-3m", "share_of_atoms": 0.375, "formation_energy_eV_per_atom": -2.229, "structure_is_from": "the Materials Project"}], "energy_above_that_mixture_meV_per_atom": 34}, "structure": {"cell": {"a": 13.372, "b": 7.643, "c": 12.254, "beta": 91.59}, "sites": [["Ca", "2a", 0, 0, 0], ["Ca", "2a", 0.1726, 0, 0.7375], ["Ca", "2a", 0.5048, 0, 0.2299], ["Ca", "4b", 0.4164, 0.2495, 0.5009], ["Mg", "2a", 0.6646, 0, 0.4999], ["Mg", "4b", 0.249, 0.2488, 0.0028], ["Cl", "2a", 0.1777, 0, 0.1153], ["Cl", "2a", 0.324, 0, 0.8908], ["Cl", "2a", 0.3437, 0, 0.3665], ["Cl", "2a", 0.514, 0, 0.6195], ["Cl", "2a", 0.6748, 0, 0.1117], ["Cl", "2a", 0.818, 0, 0.3856], ["Cl", "2a", 0.8201, 0, 0.8922], ["Cl", "2a", 0.9928, 0, 0.6332], ["Cl", "4b", 0.0847, 0.2689, 0.3796], ["Cl", "4b", 0.0977, 0.242, 0.8802], ["Cl", "4b", 0.2461, 0.2649, 0.6165], ["Cl", "4b", 0.405, 0.2565, 0.12]], "relaxed_in": "r²SCAN+rVV10", "before_relaxation": {"source": "a calculated one from the Alexandria database", "space_group": "Cm", "cell": {"a": 13.584, "b": 7.777, "c": 12.623, "beta": 91.93}, "sites": [["Ca", "2a", 0, 0, 0], ["Ca", "2a", 0.1726, 0, 0.7364], ["Ca", "2a", 0.504, 0, 0.2302], ["Ca", "4b", 0.416, 0.2488, 0.5006], ["Mg", "2a", 0.6633, 0, 0.4999], ["Mg", "4b", 0.2488, 0.2467, 0.0018], ["Cl", "2a", 0.1784, 0, 0.1108], ["Cl", "2a", 0.321, 0, 0.8904], ["Cl", "2a", 0.3471, 0, 0.3669], ["Cl", "2a", 0.5141, 0, 0.6149], ["Cl", "2a", 0.6718, 0, 0.1077], ["Cl", "2a", 0.8167, 0, 0.3912], ["Cl", "2a", 0.819, 0, 0.8976], ["Cl", "2a", 0.9954, 0, 0.6273], ["Cl", "4b", 0.0822, 0.2739, 0.3803], ["Cl", "4b", 0.0988, 0.2359, 0.8805], ["Cl", "4b", 0.2454, 0.2614, 0.613], ["Cl", "4b", 0.4061, 0.2537, 0.1157]]}}, "notes_on_the_results": {"notes": ["Through its 6 Cl, each Ca shares edges with 1 to 3 Ca and 1 to 4 Mg, and corners with 2 to 4 Ca (Ca–Cl–Ca 122 to 127°) and 0 to 4 Mg. Through its 6 Cl, Mg1 shares edges with 5 Ca, and corners with 2 Ca. Through its 6 Cl, Mg2 shares edges with 3 Ca and 2 Mg, and corners with 2 Ca.", "The CaCl₂ in the mixture lies 10 meV per atom below a measured form, which is in space group Pnnm (COD 1011280).", "No moments survive from a start with parallel spins.", "The band gap is direct, at Γ."], "on_the_method": {"known_error": "On compounds with a large volume per atom in our tests, it missed measured formation enthalpies by 0.06 eV per atom and volumes by 1.7% on average. Its competing phases and elements may have used any of our builds. Put on one zero, their energies agreed within 0.13 meV per atom in nine of ten, but about one magnetic run in fifty ended in another state."}}, "run_times": {"relaxation_and_ground_state": ["The learned potential PET-MAD, first guess at the structure, which DFT may not use (24 atoms): 13 s on 4 vCPUs (AMD EPYC).", "r²SCAN+rVV10 single point, 2 runs (24 atoms): 20 s (60 k-points) and 30 s (18 k-points, spin-polarised) on 16 vCPUs (Intel Xeon).", "r²SCAN+rVV10 relaxation (24 atoms, 18 k-points, 5 steps): 14 s on 16 vCPUs (Intel Xeon).", "r²SCAN+rVV10 single point with band energies, 2 runs (24 atoms, 18 k-points): 12 s (bands at 11 k-points) and 25 s (bands at 44 k-points) on 16 vCPUs (Intel Xeon).", "Together these used 28 vCPU-minutes."]}}